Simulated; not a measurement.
{"subject": "Diffusion of one Cu adatom on Ta(110) with Bi in a quarter of its top layer", "series": ["Adatoms on Ta(110) with Bi in a quarter of its top layer, in which the adatom changes", "Cu adatoms on Ta(110), with a solute in a quarter of its top layer, in which the solute changes"], "substrate": "The cell has Bi₄Ta₆₀ and one adatom, in 11.41 × 11.41 Å at 109°, and is 22.5 Å high. It was cut from the bcc crystal (a = 3.294 Å in r²SCAN+rVV10), with close-packed rows along x, and its lowest 32 atoms are held. The added element's arrangement is a chosen model, p(2×2), and wasn't compared with others, such as mixed, clustered or misfitted ones. The clean slab was relaxed in each semilocal method, also from one random shake, which found nothing lower by over 0.02 eV. The lowest site's slab was also relaxed without its adatom. It ended under that clean slab, by 0.15 eV in r²SCAN+rVV10 (with atoms moved by up to 0.8 Å), 0.05 eV in PBEsol (with atoms moved by up to 0.7 Å) and 0.22 eV in RPBE (with atoms moved by up to 0.8 Å). So there adsorption energies count from that reconstructed layer, which this cell's size may select, and whose arrangement the site may or may not share. The clean surface's other values, the changes from it and the names of places are of the first structure. No other reconstruction was tried, whatever the real face does.", "method": {"r²SCAN+rVV10": "Plane-wave PAW in the DFT code, with a cutoff of 450 eV (the middle of a smooth one), 3 × 3 k-points centred on Γ, Gaussian smearing of 0.15 eV extrapolated to zero, and a dipole correction. Sites and saddles were run without spin, unless a test of each found a lower magnetic state. Each site and saddle is converged to 0.03 eV/Å on DFT's own forces, and each saddle's DFT curvature along its path is negative or nearly zero, unless a doubt says otherwise. Forces had an SCF tolerance of 1e-6 eV an atom, which is looser than the default. Each energy had the default, and the program's search for lower electronic states.", "PBEsol": "Converged in the same way at its own lattice constant (-0.4%), with a cutoff of 420 eV. r²SCAN+rVV10's points didn't give its barriers, so it had a search of its own, from those paths.", "RPBE": "Converged in the same way at its own lattice constant (+1.4%), with a cutoff of 420 eV. r²SCAN+rVV10's points didn't give its barriers, so it had a search of its own, from those paths.", "search": "The learned potential PET-MAD-S v1.6.0 and then PET-OMat-S v1.0.0, corrected to this case's 151 r²SCAN+rVV10 points, proposed the structures. From 13 unlike places it found 10 sites and traced 248 paths between sites, and 20 exchanges with one surface atom, of which DFT followed the lowest if it came within about 0.6 eV of the hops. Every energy here is DFT's, but which sites a saddle joins, and the stability of each point in other directions, rest on that corrected potential.", "left_out": "The energies have no zero-point or thermal part, and no spin–orbit coupling. The cell is neutral, and the surface has no defects but those named."}, "known_errors": ["No measurement on a strained, capped, alloyed or partly covered metal was compared. Against 87 measured barriers on flat faces, mostly of metals, r²SCAN+rVV10's median error is 26% (0.08 eV), more often too high than too low, which misses our mark of 20%. Between cases that share an adatom or a substrate and differ by over 0.1 eV, it has the right order in 169 of 186 pairs, with a mean error of 47% of the mean difference. The measurements have errors too, and those of different laboratories sometimes differ severalfold. On the 67 that all three have, the median errors are 25% in r²SCAN+rVV10, 26% in PBEsol and 19% in RPBE.", "Against 26 measured adsorption energies of metal atoms, nearly all on metals, r²SCAN+rVV10's median error is 26% (0.53 eV; always guessing the measured median gives 15%), and it binds too strongly in 21. That misses our mark of 10%.", "A harder search from other starts, begun on another potential, was made for 24 random cases of this sort. It changed none of 31 barriers by over 0.03 eV, and 2 more had a value in only one of the searches. Rearranged structures are only met by chance, and it met one over 0.1 eV below the usual search's lowest in 1 of those cases. In one its lowest site was 1.6 eV (20%) higher.", "In 15 random cases on flat metals, two more layers with a finer k-mesh and more vacuum changed barriers by a mean of 0.01 eV (2% of their mean size) and at most 0.03 eV, and adsorption energies by a mean of 0.04 eV (1% or less of their mean size) and at most 0.14 eV. In 1 case the larger cell gave no barrier. In one more the two cells' lowest sites were unlike structures, 2.8 eV apart.", "In 11 random cases on flat metals, a wider cell changed barriers by a mean of 0.01 eV (3% of their mean size) and at most 0.07 eV, and adsorption energies by a mean of 0.04 eV (1% of their mean size) and at most 0.11 eV. In one more the two cells' lowest sites were unlike structures, 1.1 eV apart."], "meanings": "An adsorption energy is from the clean slab and the free atom, and is negative where the atom binds. A barrier for hopping is the highest saddle on the lowest route that was found from the adatom's lowest site to a copy of it, less that site's energy. A structure counts as rearranged, and not as a site, if an atom of the slab has left its place, or if the adatom lies over 2 Å below where it would touch the slab from above (by covalent radii). In an exchange the adatom takes a surface atom's place, and that atom becomes the adatom. Its barrier also counts from the lowest site.", "doubts": ["Some of these results are doubtful; see the notes after them."], "energies_eV": {"barrier for hopping, in the easiest direction": {"r²SCAN+rVV10": 0.786, "PBEsol": 0.827, "RPBE": 0.706}, "barrier for exchange with a surface atom": {"PBEsol": 0.68, "RPBE": 0.591}, "adsorption energy": {"r²SCAN+rVV10": -3.542, "PBEsol": -3.597, "RPBE": -2.765}, "adsorption energy in the rearranged structure": {"r²SCAN+rVV10": -4.424}}, "not_found": ["The energy after an exchange from the adatom's lowest site isn't given in r²SCAN+rVV10, as its path passes a well at -0.89 eV, and climbs from there to the end that the search kept."], "agreement_between_methods": ["The barrier for hopping spans 0.121 eV among these 3 methods, or 16% of their mean size.", "The adsorption energy spans 0.832 eV among these 3 methods, or 25% of their mean size.", "Of the easiest hop and exchange, exchange is lower in r²SCAN+rVV10, PBEsol and RPBE.", "They agree on the sign of each energy that more than one of them gives."], "rates_per_second": {"about": "At 25, 100, 250 and 400 °C, for crossing one copy of that saddle from the site that its barrier counts from, by transition-state theory with no tunnelling or recrossing. Every method takes r²SCAN+rVV10's prefactors, which treat the adatom alone, on a held slab, as a quantum harmonic oscillator. The prefactors haven't been checked against measurements, and an error of 0.1 eV in a barrier changes a rate 49-fold at 25 °C and 5.6-fold at 400 °C.", "hopping, in the easiest direction": {"prefactor": "3.3e12, 3.2e12, 3.2e12, 3.2e12 (from vibrations of 3.1, 3.3 and 4.9 THz at the site, and 2.9 and 5.4 THz across the saddle)", "r²SCAN+rVV10": "1.7e-1, 7.9e1, 8.7e4, 4.2e6", "PBEsol": "3.4e-2, 2.2e1, 3.5e4, 2.1e6", "RPBE": "3.8e0, 9.5e2, 5.1e5, 1.7e7", "fastest_over_slowest": "1.1e2, 43, 15, 8.1"}, "exchange with a surface atom": {"prefactor": "3.3e12, 3.2e12, 3.2e12, 3.2e12 (assumed to be that for hopping in the easiest direction, so these rates may be tenfold off or more)", "r²SCAN+rVV10": "5.6e0, 1.3e3, 6.4e5, 2.0e7", "PBEsol": "1.0e1, 2.1e3, 9.1e5, 2.6e7", "RPBE": "3.3e2, 3.4e4, 6.6e6, 1.2e8", "fastest_over_slowest": "60, 26, 10, 6.1"}}, "routes_in_r²SCAN+rVV10": {"barrier for hopping, in the easiest direction": "Routes of this height span the whole plane. On the corrected potential one of them has 9 moves, of 0.1, 0.2, 3.3, 0.0, 2.2, 0.1, 0.1, 0.1 and 0.1 Å, and advances by (5.7, 0.0) Å. A move of under 0.3 Å is the surface's own rearrangement, such as a dimer's flip.", "barrier for exchange with a surface atom": "On the corrected potential the Bi atom that is pushed out ends 4.7 Å from where the adatom was."}, "sites_and_saddles_in_r²SCAN+rVV10": {"lowest site": {"nearest_neighbours_A": "1 Ta at 2.56, 2 Ta at 2.66, 1 Bi at 2.74", "height_over_the_clean_slab's_outermost_atom_A": 1.01, "most_displaced_atom_of_the_slab": "Bi, by 0.79 Å", "adatom's_Bader_charge_e": -0.42, "adatom's_Hirshfeld_moment_muB": 0.0, "atoms_around_the_adatom_A": "Cu 0.00 0.00 0.00; Ta 1.59 -1.13 -1.66; Ta -1.17 -1.64 -1.73; Ta 1.16 1.65 -1.73; Bi -1.99 1.41 -1.25; Ta -0.30 0.22 -3.85"}, "saddle of the hop": {"energy_over_the_lowest_site_eV": 0.786, "nearest_neighbours_A": "1 Ta at 2.42, 1 Bi at 2.69", "height_over_the_clean_slab's_outermost_atom_A": 1.33, "most_displaced_atom_of_the_slab": "Bi, by 0.84 Å", "adatom's_Bader_charge_e": -0.29, "adatom's_Hirshfeld_moment_muB": 0.0, "adatom's_rough_share_of_the_motion_along_the_path": 0.96, "atoms_around_the_adatom_A": "Cu 0.00 0.00 0.00; Ta 0.48 -1.08 -2.11; Bi -0.90 1.99 -1.56; Ta -2.28 -1.14 -1.90; Ta 2.20 1.50 -2.03; Bi 1.85 -3.35 -0.77; Ta 3.37 -1.15 -1.89"}, "saddle of the exchange": {"nearest_neighbours_A": "1 Ta at 2.45, 1 Ta at 2.51, 1 Bi at 2.52, 1 Ta at 2.77", "height_over_the_clean_slab's_outermost_atom_A": 0.35, "most_displaced_atom_of_the_slab": "Bi, by 1.41 Å, with its neighbours 1 Cu at 2.52, 1 Ta at 2.83, 1 Ta at 3.03, 1 Ta at 3.06 Å", "adatom's_Bader_charge_e": -0.57, "adatom's_Hirshfeld_moment_muB": 0.0, "adatom's_rough_share_of_the_motion_along_the_path": 0.79, "atoms_around_the_adatom_A": "Cu 0.00 0.00 0.00; Ta -2.01 -0.85 -1.11; Ta 1.31 1.84 -1.10; Bi 1.75 -1.68 0.70; Ta -1.70 1.94 -1.01; Ta -0.15 0.61 -3.15; Ta -0.16 -3.46 -0.91; Ta 0.89 -2.04 -3.08"}, "end of the exchange": {"energy_over_the_lowest_site_eV": -0.547, "nearest_neighbours_A": "2 Ta at 2.67, 2 Ta at 2.80, 2 Ta at 2.81, 1 Bi at 2.93, 1 Ta at 3.08", "height_over_the_clean_slab's_outermost_atom_A": -0.82, "most_displaced_atom_of_the_slab": "Bi, by 2.39 Å, with its neighbours 2 Ta at 2.86, 1 Cu at 2.93, 1 Ta at 3.27 Å", "place": "in the place of the atom that it pushed out", "adatom's_Bader_charge_e": -0.67, "adatom's_Hirshfeld_moment_muB": 0.0, "atoms_around_the_adatom_A": "Cu 0.00 0.00 0.00; Ta -1.03 -1.35 -2.06; Ta 0.93 1.42 -2.06; Ta -2.80 0.01 0.04; Ta -0.94 2.63 0.04; Ta 0.72 -2.72 0.09; Ta 2.80 0.22 0.09; Bi 1.49 -1.05 2.29; Ta 1.84 -1.30 -2.11; Ta -1.95 1.38 -2.13; Ta -2.03 -2.67 0.23; Ta 1.84 2.80 0.23"}, "other site 1": {"energy_over_the_lowest_site_eV": 0.012, "nearest_neighbours_A": "1 Ta at 2.61, 1 Ta at 2.62, 1 Ta at 2.63", "height_over_the_clean_slab's_outermost_atom_A": 1.26, "most_displaced_atom_of_the_slab": "Bi, by 0.80 Å", "adatom's_Bader_charge_e": -0.43, "adatom's_Hirshfeld_moment_muB": 0.0, "atoms_around_the_adatom_A": "Cu 0.00 0.00 0.00; Ta -0.52 -1.62 -1.99; Ta 1.40 1.00 -1.97; Ta -1.53 1.14 -1.82; Bi 2.62 -1.67 -1.42; Bi -3.17 -1.10 -0.74; Bi 0.20 3.61 -1.27"}, "other site 2": {"energy_over_the_lowest_site_eV": 0.032, "nearest_neighbours_A": "1 Ta at 2.59, 1 Ta at 2.64, 1 Ta at 2.65, 1 Bi at 2.86", "height_over_the_clean_slab's_outermost_atom_A": 1.1, "most_displaced_atom_of_the_slab": "Bi, by 0.82 Å", "adatom's_Bader_charge_e": -0.43, "adatom's_Hirshfeld_moment_muB": 0.0, "atoms_around_the_adatom_A": "Cu 0.00 0.00 0.00; Ta 1.71 -0.89 -1.72; Ta -1.06 -1.58 -1.83; Ta 0.80 1.79 -1.78; Bi -2.10 1.45 -1.30; Ta -0.29 0.30 -3.96; Bi 3.63 1.80 -1.08"}, "other site 3": {"energy_over_the_lowest_site_eV": 0.034, "nearest_neighbours_A": "1 Ta at 2.61, 1 Ta at 2.62, 1 Ta at 2.63", "height_over_the_clean_slab's_outermost_atom_A": 1.3, "most_displaced_atom_of_the_slab": "Bi, by 0.78 Å", "adatom's_Bader_charge_e": -0.43, "adatom's_Hirshfeld_moment_muB": 0.0, "atoms_around_the_adatom_A": "Cu 0.00 0.00 0.00; Ta 1.32 1.04 -2.00; Ta -0.33 -1.65 -2.00; Ta -1.57 1.00 -1.86; Bi 2.58 -1.79 -1.46; Bi -0.15 3.41 -0.94; Bi -3.17 -1.68 -1.39"}, "rearranged structure": {"energy_over_the_lowest_site_eV": -0.882, "nearest_neighbours_A": "1 Ta at 2.61, 1 Ta at 2.68, 1 Ta at 2.71, 1 Ta at 2.73, 1 Ta at 2.80, 1 Bi at 2.87, 1 Ta at 3.01", "height_over_the_clean_slab's_outermost_atom_A": -0.88, "most_displaced_atom_of_the_slab": "Ta, by 2.88 Å, with its neighbours 1 Ta at 2.73, 1 Ta at 2.79, 2 Ta at 2.83, 1 Ta at 2.84, 1 Bi at 2.85, 1 Bi at 3.07, 1 Ta at 3.20 Å", "adatom's_Bader_charge_e": -0.7, "adatom's_Hirshfeld_moment_muB": 0.0, "atoms_around_the_adatom_A": "Cu 0.00 0.00 0.00; Ta -0.85 -1.39 -2.04; Ta 1.12 1.37 -2.01; Ta -2.70 0.04 0.20; Ta 0.87 -2.59 0.12; Ta -0.71 2.71 0.13; Bi 2.81 -0.04 0.58; Ta -1.73 1.36 -2.05; Ta 2.01 -1.37 -2.08; Ta -1.81 -2.69 0.26; Ta 2.01 2.79 0.19"}}, "in_the_other_searches": {"PBEsol": {"lowest site": {"nearest_neighbours_A": "1 Ta at 2.60, 1 Ta at 2.61, 1 Ta at 2.62", "size_of_the_adatom's_moment_muB": 0.0}, "saddle of the easiest hop": {"nearest_neighbours_A": "1 Ta at 2.41", "size_of_the_adatom's_moment_muB": 0.0}}, "RPBE": {"lowest site": {"nearest_neighbours_A": "2 Ta at 2.68, 1 Ta at 2.69", "size_of_the_adatom's_moment_muB": 0.0}, "saddle of the easiest hop": {"nearest_neighbours_A": "1 Ta at 2.49", "size_of_the_adatom's_moment_muB": 0.0}}}, "clean_surface": {"work_function_eV": {"r²SCAN+rVV10": 4.08, "PBEsol": 4.09, "RPBE": 3.83}, "top_layer's_d_band_centre_from_the_Fermi_level_eV": {"r²SCAN+rVV10": {"Ta": 1.09}}}, "free_atom": {"moment_muB": {"r²SCAN+rVV10": 1.0, "PBEsol": 1.0, "RPBE": 1.0}}, "notes_on_the_results": {"doubts": ["r²SCAN+rVV10 converged on a lower minimum than the one given, which the search's last paths don't include, so it may have missed a lower site.", "PBEsol converged on a lower minimum than the one given, which the search's last paths don't include, so it may have missed a lower site.", "RPBE converged on a lower minimum than the one given, which the search's last paths don't include, so it may have missed a lower site.", "The search met a structure in which the atom has gone beneath the surface, or displaced or reacted with its atoms, and which is 0.88 eV lower in r²SCAN+rVV10, 0.85 eV lower in PBEsol and 0.67 eV lower in RPBE. So any barriers are those of a metastable adatom, and the barrier to that structure, which wasn't calculated, may be lower.", "The separate search in RPBE gave a lower barrier for exchange with a surface atom. Its saddle isn't quite r²SCAN+rVV10's, so the difference may be a missed path's, and not the functional's.", "At the lowest site an atom far from the adatom has moved by 0.5 Å, so its energy probably depends on the cell's size.", "At the saddle of the hop an atom far from the adatom has moved by 0.8 Å, so its energy probably depends on the cell's size.", "At the saddle of the exchange an atom far from the adatom has moved by 0.4 Å, so its energy probably depends on the cell's size.", "At the other site 1 an atom far from the adatom has moved by 0.5 Å, so its energy probably depends on the cell's size.", "At the other site 2 an atom far from the adatom has moved by 0.5 Å, so its energy probably depends on the cell's size.", "At the other site 3 an atom far from the adatom has moved by 0.7 Å, so its energy probably depends on the cell's size."]}, "run_times": ["r²SCAN+rVV10 relaxation of a bulk metal in the DFT code (1 atoms): 12 s on 8 vCPUs (AMD EPYC).", "r²SCAN+rVV10 relaxation of a clean slab (64 atoms): 1,118 s on 16 vCPUs (AMD EPYC).", "search for sites and paths on the learned potential PET-MAD-S v1.6.0 (65 atoms): 990 s on 8 vCPUs (AMD EPYC).", "r²SCAN+rVV10 single points that steer the search in the DFT code, 19 runs (65 atoms): 80 to 966 s each on 16 vCPUs (AMD EPYC, AMD EPYC 9755, Intel Xeon, Intel Xeon 6975P-C).", "search for sites and paths on the learned potential PET-OMat-S v1.0.0, corrected to the DFT points so far, 57 runs (65 atoms): 985 to 8,104 s each on 16 vCPUs (AMD EPYC, Intel Xeon).", "r²SCAN+rVV10 points that settle a minimum, and its search for lower states, in the DFT code, 7 runs (65 atoms): 956 to 2,401 s each on 16 vCPUs (AMD EPYC, AMD EPYC 9755, Intel Xeon 6975P-C).", "r²SCAN+rVV10 points that settle a saddle, and its search for lower states, in the DFT code, 12 runs (65 atoms): 1,035 to 2,274 s each on 16 vCPUs (AMD EPYC, Intel Xeon, Intel Xeon 6975P-C).", "r²SCAN+rVV10 single point of a clean slab, with the search for lower states, in the DFT code (64 atoms): 1,264 s on 16 vCPUs (Intel Xeon).", "r²SCAN+rVV10 states of a free atom in the DFT code (1 atoms): 31 s on 8 vCPUs (AMD EPYC).", "r²SCAN+rVV10 single points for the adatom's vibrations in the DFT code, 2 runs (65 atoms): 752 to 808 s each on 16 vCPUs (AMD EPYC 9755).", "PBEsol relaxation of a bulk metal in the DFT code (1 atoms): 8 s on 8 vCPUs (AMD EPYC).", "PBEsol relaxation of a clean slab, 2 runs (64 atoms): 104 to 1,097 s each on 16 vCPUs (Intel Xeon).", "PBEsol single point of a clean slab, with the search for lower states, in the DFT code (64 atoms): 557 s on 16 vCPUs (AMD EPYC).", "PBEsol states of a free atom in the DFT code (1 atoms): 11 s on 8 vCPUs (AMD EPYC).", "PBEsol points that settle a minimum, and its search for lower states, in the DFT code, 7 runs (65 atoms): 452 to 1,780 s each on 16 vCPUs (AMD EPYC, Intel Xeon).", "PBEsol points that settle a saddle, and its search for lower states, in the DFT code, 5 runs (65 atoms): 164 to 1,527 s each on 16 vCPUs (AMD EPYC, Intel Xeon).", "PBEsol single points that steer the search in the DFT code, 11 runs (65 atoms): 227 to 474 s each on 16 vCPUs (AMD EPYC, Intel Xeon).", "PBEsol single points that steer the search in the DFT code, 17 runs (65 atoms): 10 to 29 s each on one H100.", "PBEsol points that settle a minimum, and its search for lower states, in the DFT code, 5 runs (65 atoms): 36 to 59 s each on one H100.", "PBEsol points that settle a saddle, and its search for lower states, in the DFT code, 11 runs (65 atoms): 23 to 62 s each on one H100.", "RPBE relaxation of a bulk metal in the DFT code (1 atoms): 9 s on 8 vCPUs (AMD EPYC).", "RPBE relaxation of a clean slab, 2 runs (64 atoms): 44 to 971 s each on 16 vCPUs (Intel Xeon, Intel Xeon 6975P-C).", "RPBE single point of a clean slab, with the search for lower states, in the DFT code (64 atoms): 834 s on 16 vCPUs (Intel Xeon 6975P-C).", "RPBE states of a free atom in the DFT code (1 atoms): 11 s on 8 vCPUs (AMD EPYC).", "RPBE points that settle a minimum, and its search for lower states, in the DFT code, 9 runs (65 atoms): 593 to 1,424 s each on 16 vCPUs (AMD EPYC, Intel Xeon, Intel Xeon 6975P-C, Intel Xeon Platinum 8488C).", "RPBE points that settle a saddle, and its search for lower states, in the DFT code, 6 runs (65 atoms): 752 to 1,864 s each on 16 vCPUs (AMD EPYC, Intel Xeon).", "RPBE single points that steer the search in the DFT code, 13 runs (65 atoms): 104 to 965 s each on 16 vCPUs (AMD EPYC, Intel Xeon, Intel Xeon 6975P-C, Intel Xeon Platinum 8488C).", "RPBE single points that steer the search in the DFT code, 16 runs (65 atoms): 14 to 28 s each on one H100.", "RPBE points that settle a saddle, and its search for lower states, in the DFT code, 6 runs (65 atoms): 39 to 74 s each on one H100.", "RPBE points that settle a minimum, and its search for lower states, in the DFT code, 5 runs (65 atoms): 39 to 67 s each on one H100.", "r²SCAN+rVV10 single points that steer the search in the DFT code, 3 runs (65 atoms): 13 to 19 s each on one H100.", "r²SCAN+rVV10 points that settle a minimum, and its search for lower states, in the DFT code (65 atoms): 64 s on one H100.", "r²SCAN+rVV10 points that settle a saddle, and its search for lower states, in the DFT code, 2 runs (65 atoms): 72 to 73 s each on one H100.", "r²SCAN+rVV10 single points for the adatom's vibrations in the DFT code (65 atoms): 32 s on one H100.", "r²SCAN+rVV10 relaxation of a clean slab (64 atoms): 14 s on one H100.", "r²SCAN+rVV10 single point of a clean slab, with the search for lower states, in the DFT code (64 atoms): 55 s on one H100.", "PBEsol relaxation of a clean slab (64 atoms): 16 s on one H100.", "PBEsol single point of a clean slab, with the search for lower states, in the DFT code (64 atoms): 29 s on one H100.", "RPBE relaxation of a clean slab (64 atoms): 15 s on one H100.", "RPBE single point of a clean slab, with the search for lower states, in the DFT code (64 atoms): 25 s on one H100."]}